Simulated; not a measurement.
{"formula": "Y3Pd12Cu", "space_group": "P4/mmm", "property": "plasma frequency and Fermi velocity", "method": {"name": "r²SCAN", "program": "The DFT code and BoltzTraP2 26.3.1", "known_error": "In our tests on 28 metals, its plasma frequencies missed the measured ones by 13% in the median and were mostly too high, most of all in the magnets Fe and FeSn, at 1.7 and 2.6 times the measured."}, "notes": ["BoltzTraP2 interpolated the bands from 1309 irreducible k-points. The sums over the Fermi surface are at 300 K, without spin–orbit coupling. The plasma frequency is Drude's, unscreened. All electrons are taken to have one mean free path λ, which isn't calculated. Correlations that make electrons heavier are left out.", "These are the figures of the magnetic order that is given, and can change much with that order."], "caution": "The crystal's structure or ground state is in some doubt; see the notes after the results.", "structure": {"cell": {"a": 4.072, "c": 15.874}, "sites": [["Y", "1a", 0, 0, 0], ["Y", "2g", 0, 0, 0.2594], ["Pd", "1c", 0.5, 0.5, 0], ["Pd", "1d", 0.5, 0.5, 0.5], ["Pd", "2h", 0.5, 0.5, 0.2588], ["Pd", "4i", 0, 0.5, 0.1294], ["Pd", "4i", 0, 0.5, 0.3882], ["Cu", "1b", 0, 0, 0.5]], "relaxed_in": "r²SCAN", "starting_structure": "a calculated one from the Alexandria database"}, "values": {"plasma_frequency_eV": 3.4, "rms_fermi_velocity_1e5_m_per_s": 3.14, "resistivity_times_mean_free_path_1e-16_ohm_m2": 17.8, "lowest_plasma_frequency_eV": 2.5, "highest_plasma_frequency_eV": 3.77, "resistivity_times_mean_free_path_along_best_axis_1e-16_ohm_m2": 14.8, "resistivity_times_mean_free_path_along_worst_axis_1e-16_ohm_m2": 30.1, "spin_polarisation_of_current_percent": 4}, "ground_state": {"method": "r²SCAN", "program": "dft", "energy_above_hull_meV_per_atom": 23, "magnetic_order": "ferromagnetic", "kind_of_order_is_decided_in_this_method": false}, "notes_on_the_results": {"notes": ["The plasma frequency is 3.77 eV in the ab plane and 2.50 along c, with a root mean square of 3.40.", "The resistivity times λ is 14.8 × 10⁻¹⁶ Ω m² in the ab plane and 30.1 along c, with a harmonic mean of 17.8.", "The mean plasma frequency is 2.45 eV for the majority spin and 2.35 eV for the minority spin, which add in squares. In these sums the two spins have 0.38 and 0.36 states per eV and atom, with root-mean-square velocities of 3.16 and 3.11 × 10⁵ m/s. With one relaxation time, the current's spin polarisation is 4%, in favour of the majority spin.", "The remaining notes are on the crystal's structure and ground state.", "The magnetic order is undecided, since the lowest states are too close to rank with confidence. DFT often gives a metal weak moments that the real one lacks, so this one's may not be real."]}, "run_times": {"this_property": ["r²SCAN single point with band energies, 18 runs (16 atoms, 768 k-points, spin-polarised): from 34 s (bands at 40 k-points) to 2.8 min (bands at 270 k-points) on 16 vCPUs, summing to 33 min.", "BoltzTraP2, band interpolation and Boltzmann transport, 5 runs (16 atoms): from 12 s (20 bands, 40 irreducible k-points) to 23 s (22 bands, 1,309 irreducible k-points) on 4 vCPUs (AMD EPYC), summing to 87 s.", "Together these used 9.0 vCPU-hours."]}}